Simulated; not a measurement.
{"formula": "NaHg2GaF8", "space_group": "P2/m", "property": "spin–orbit splittings at the band edges", "method": {"name": "r²SCAN with spin–orbit coupling", "program": "dft", "known_error": "In our tests on 11 semiconductors with no atom heavier than tellurium, r²SCAN's split-off energies were typically 5% under the measured ones (in Carrier and Wei, arXiv:cond-mat/0403409), while its gaps are usually too narrow, and its spin splittings have had only one test against measurement (Sakano et al., arXiv:1205.3005)."}, "notes": ["The bands, and so the gap, were made self-consistent with spin–orbit coupling, with no atom moved.", "The crystal has an inversion, which with time reversal keeps every level twofold, so no band's spins are split.", "Coordinates of k are in the reciprocal axes of the conventional cell.", "The remaining notes are on the crystal's structure and ground state.", "The gap of a halide in r²SCAN is typically 25 to 35% too narrow, by our tests.", "With spin–orbit coupling a gap in r²SCAN is usually too narrow, so it needn't be nearer the real one than the gap without."], "values": {"r²SCAN_gap_without_the_coupling_eV": 2.51, "r²SCAN_gap_with_the_coupling_eV": 2.4, "valence_top_at": "near k = (0.06, 0, 0.28)", "conduction_bottom_at": "Γ", "valence_spin_splitting_meV": 0, "valence_spin_splitting_coefficient_α_eV_Å": 0, "conduction_spin_splitting_meV": 0, "conduction_spin_splitting_coefficient_α_eV_Å": 0}, "structure": {"cell": {"a": 4.994, "b": 6.937, "c": 5.034, "beta": 90.47}, "sites": [["Na", "1a", 0, 0, 0], ["Hg", "2l", 0.5, 0.2533, 0.5], ["Ga", "1b", 0, 0.5, 0], ["F", "2m", 0.2784, 0, 0.3299], ["F", "2n", 0.2492, 0.5, 0.2963], ["F", "4o", 0.1974, 0.2992, 0.8417]], "relaxed_in": "r²SCAN", "starting_structure": "a calculated one from the Alexandria database"}, "ground_state": {"method": "r²SCAN", "program": "dft", "energy_above_hull_meV_per_atom": 42, "magnetic_order": "none"}, "notes_on_the_results": {"notes": ["Without the coupling, neither edge is a threefold level that lies clear of the other bands, so no split-off energy is given."]}, "run_times": {"this_property": ["r²SCAN+SOC single point with band energies (12 atoms, 60 k-points, with a search for the band edges over many further k-points): 8 s on 16 vCPUs (AMD EPYC)."]}}